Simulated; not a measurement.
{"material": "amorphous SiO₂/largely crystalline HfO₂ with an oxide layer of 50% Dy and 50% Po", "family": "dipole layers between amorphous silica and largely crystalline hafnia", "design": {"dopant": "Dy", "codopant": "Po", "share": 50}, "added_cations_1e14_per_cm2": {"Dy": 3.63, "Po": 3.63}, "method": "Learned potentials made this structure. NEP89 quenched the two films, and PET-MAD relaxed them, and then, with every mass set to 25 u, melted the middle of the stack at 5000 K, held it at 3200 K for 4.5 ps, cooled it to 1400 K in 9 ps and then to 100 K, and relaxed it. r²SCAN in our DFT code at 500 eV (PAW, Γ point, dipole correction) then relaxed it for up to 12 steps, towards 0.12 eV/Å. Atoms tagged 0 stayed where the potentials put them, and those tagged 2 moved as one body. The undoped stacks' and crystalline oxides' values were calculated beforehand in our DFT code, with the same PAW files. A threshold shift is the vacuum step of a blank, which is the same stack with a layer of HfO₂, less this stack's. The learned potential is poor for open 4f shells, so it melted Y in place of Dy, and only the DFT relaxation tells the two apart. There Dy is trivalent, with its 4f electrons held in the core, so their levels are left out of the gap.", "check_against_measurements": "This method missed its check: for six elements, differences between mean shifts were 0.32 V off, where 0.25 was allowed and predicting no change gives 0.44. That supports a large change's direction, and not its size. The other quantities are unchecked. Measured with Dy alone, in other stacks: about −0.25 V from a 1 nm cap, of which an unknown share reached the interface (Van Elshocht et al., Journal of Vacuum Science and Technology B 27, 209, 2009). No measured shift was compared for Po.", "limits": "There is no silicon channel, gate metal or fixed charge, and the layer was put at the interface by hand. The potentials have no explicit long-range electrostatics. PET-MAD's energies favour large dipoles more than r²SCAN's do, so it probably exaggerates differences between layers. The slab's free faces can set its gap. The melt's height is fixed by an assumed volume for each oxide, which the added thickness mostly repeats.", "note": "This is one small glass. Its step scatters from glass to glass by 0.6 to 1.2 V, depending on the layer, so only the mean of many is a prediction. A state's shares are as our DFT code divides it among the atoms, and another division would give other shares.", "caution": "Some of these results are doubtful; see the notes after them.", "zero_of_the_shifts": "The blank only adds HfO₂ to HfO₂, which should shift nothing, yet its vacuum step lies 0.26 ± 0.05 V from that of the stack with no layer, for an unknown cause. So the zero of these shifts is unsure by about that much, and those from the blank were mostly more negative than the measured ones.", "threshold_shift_of_all_cells_V": {"mean": -0.681, "standard_error": 0.073, "cells": 126, "mean_from_the_stack_with_no_layer": -0.402}, "r2SCAN": {"vacuum_step_hafnia_less_silica_eV": -3.16, "slab_gap_eV": 3.078, "highest_filled_state_shares": {"Si": 0.03, "O": 0.95, "Hf": 0.0, "Dy": 0.01, "Po": 0.01}, "lowest_empty_state_shares": {"Si": 0.03, "O": 0.5, "Hf": 0.01, "Dy": 0.01, "Po": 0.45}, "threshold_shift_V": 0.855, "largest_force_left_eV_per_angstrom": 0.067, "dopants": {"Dy": {"effective_coordination_number": 5.3, "oxygen_bond_angstrom": 2.271, "share_of_its_oxygens_on_Si": 0.8, "share_of_its_oxygens_on_Hf": 0.36}, "Po": {"effective_coordination_number": 3.65, "oxygen_bond_angstrom": 2.074, "share_of_its_oxygens_on_Si": 0.88, "share_of_its_oxygens_on_Hf": 0.06}}, "Si_O_Si_bridges": 33, "oxygens_on_one_Si": 30, "O_O_bonds": 0}, "structure_from_the_learned_potentials": {"cell_angstrom": [10.5, 10.5, 29.0], "elements": "Si O Si Si Si O O Si O O Si O O O O O Si O Si O O O O Si O Si Si O O O O Si O O O Si Si Si O O O Si Si Si Si O Si O O O O O O Si O O Si O O O O O O O O O Si O O Si O O Hf Hf O O O O Hf O Hf O O O O O O O Hf O O O O Hf Hf O O O Hf Hf O O Hf Hf O O O Hf O O O O O O O Hf Hf O Hf O O O O O O O O Hf O Hf O Hf Hf O O Hf O Hf O Hf O Hf Hf O Dy O O O O O Po Dy O O O O O Po O O Po Dy O O Dy Po", "tags": "0001010000011000011101010110001101000011101101101010110000110100111010112122212111221112112122221221222122112211222122111122111212112112212211111111111111111111111111", "positions_angstrom": [[4.517, 4.554, 6.014], [3.075, 4.313, 6.707], [4.161, 9.939, 6.031], [0.458, 5.336, 13.395], [8.043, 7.101, 6.096], [4.044, 0.568, 10.114], [4.951, 3.144, 5.357], [3.866, 0.668, 8.512], [1.1, 3.578, 8.374], [8.564, 9.489, 8.462], [5.426, 1.963, 6.374], [9.938, 7.648, 10.11], [5.599, 8.288, 13.339], [9.339, 2.092, 8.102], [1.422, 2.11, 6.266], [8.844, 5.83, 5.5], [1.598, 0.598, 6.847], [6.813, 7.819, 16.751], [6.204, 2.076, 14.076], [9.64, 9.99, 10.957], [9.036, 8.365, 6.158], [3.586, 4.37, 13.024], [6.899, 2.22, 6.94], [0.275, 9.818, 14.776], [2.257, 0.732, 8.326], [3.165, 5.864, 12.776], [8.904, 8.847, 9.939], [7.51, 6.721, 7.594], [4.508, 1.939, 7.728], [8.569, 0.456, 6.205], [2.218, 2.221, 14.679], [5.605, 6.74, 16.718], [5.689, 4.797, 7.12], [10.086, 4.198, 12.73], [2.621, 10.382, 5.811], [6.006, 6.187, 7.893], [9.541, 4.578, 6.215], [8.461, 1.982, 6.721], [7.145, 3.605, 16.596], [5.792, 6.121, 9.481], [3.923, 6.659, 11.629], [9.264, 9.726, 6.995], [6.948, 4.583, 15.293], [1.691, 3.379, 15.602], [1.624, 3.633, 6.821], [2.979, 4.079, 16.44], [3.682, 9.676, 10.93], [5.227, 0.574, 5.559], [7.528, 8.661, 10.805], [0.638, 4.596, 5.956], [1.371, 2.449, 11.699], [5.017, 7.252, 7.172], [2.252, 9.032, 10.713], [5.336, 1.097, 16.82], [9.304, 4.631, 7.849], [4.519, 5.859, 5.023], [5.155, 7.275, 5.546], [0.322, 10.137, 7.04], [1.545, 5.977, 12.323], [5.214, 1.788, 15.38], [6.736, 7.377, 5.162], [1.296, 4.767, 14.682], [4.384, 8.617, 5.124], [4.37, 9.854, 7.67], [4.944, 8.758, 10.5], [9.311, 1.818, 12.344], [10.362, 2.914, 11.732], [8.979, 3.137, 5.699], [5.436, 1.702, 12.76], [10.008, 3.449, 8.734], [3.688, 10.186, 12.513], [10.233, 6.75, 13.786], [3.66, 2.988, 22.457], [1.906, 6.539, 19.85], [8.903, 1.578, 21.972], [3.662, 1.616, 23.932], [1.913, 4.106, 22.155], [3.782, 0.13, 19.85], [0.161, 2.992, 22.452], [0.158, 5.417, 20.108], [5.394, 1.331, 19.952], [7.092, 5.485, 20.092], [5.409, 1.578, 21.971], [3.658, 6.876, 23.902], [8.964, 7.919, 18.272], [0.207, 7.965, 20.216], [7.032, 2.752, 20.23], [1.915, 9.363, 22.143], [5.44, 6.764, 19.874], [0.088, 2.673, 20.284], [7.161, 4.437, 23.976], [1.888, 7.782, 18.18], [3.657, 4.434, 23.977], [0.164, 8.246, 22.423], [5.409, 5.584, 23.541], [8.909, 4.103, 22.16], [9.101, 10.483, 18.075], [3.666, 9.672, 23.961], [8.914, 0.322, 23.549], [0.184, 9.168, 18.456], [5.408, 4.104, 22.165], [0.163, 4.437, 23.97], [7.163, 8.243, 22.428], [3.483, 3.858, 18.486], [0.16, 6.876, 23.895], [5.406, 6.831, 21.949], [3.778, 2.718, 20.305], [8.924, 6.577, 19.848], [5.418, 9.361, 22.146], [1.913, 6.836, 21.945], [0.123, 0.109, 20.076], [3.793, 5.423, 19.808], [7.158, 1.618, 23.933], [0.165, 9.674, 23.961], [0.163, 1.617, 23.922], [8.934, 1.231, 19.848], [3.665, 8.244, 22.425], [7.158, 6.877, 23.904], [7.246, 4.058, 18.606], [3.537, 7.927, 20.271], [4.114, 7.422, 16.777], [6.798, 0.448, 17.116], [8.905, 6.833, 21.946], [7.167, 9.673, 23.967], [1.837, 10.33, 18.29], [1.843, 5.153, 18.312], [0.18, 8.862, 16.136], [1.912, 5.584, 23.534], [5.684, 5.65, 18.008], [7.158, 2.99, 22.458], [8.887, 5.108, 18.368], [7.324, 9.188, 18.322], [8.91, 5.584, 23.536], [4.255, 10.426, 17.016], [7.098, 0.186, 19.834], [5.416, 0.322, 23.55], [1.916, 1.58, 21.97], [0.13, 3.929, 18.585], [8.913, 9.361, 22.144], [1.916, 0.322, 23.547], [1.553, 9.334, 13.889], [1.91, 1.163, 19.866], [3.527, 9.104, 18.364], [7.309, 7.994, 20.264], [8.833, 1.652, 16.294], [9.542, 9.4, 13.641], [8.861, 2.613, 18.374], [8.384, 5.262, 15.041], [5.101, 2.286, 18.057], [5.798, 5.73, 15.467], [8.28, 0.116, 12.467], [0.637, 8.271, 11.805], [9.776, 3.444, 10.304], [6.566, 3.662, 14.05], [5.439, 8.515, 18.774], [0.349, 3.223, 16.564], [1.924, 2.63, 18.544], [5.919, 7.206, 11.276], [10.416, 0.777, 15.254], [0.043, 6.196, 16.622], [9.155, 7.11, 15.593], [3.224, 2.248, 12.786], [7.591, 1.243, 14.404], [3.122, 6.903, 14.136], [2.171, 6.297, 16.267], [3.91, 8.942, 14.154]]}, "structure_after_r2SCAN": {"cell_angstrom": [10.5, 10.5, 29.0], "elements": "Si O Si Si Si O O Si O O Si O O O O O Si O Si O O O O Si O Si Si O O O O Si O O O Si Si Si O O O Si Si Si Si O Si O O O O O O Si O O Si O O O O O O O O O Si O O Si O O Hf Hf O O O O Hf O Hf O O O O O O O Hf O O O O Hf Hf O O O Hf Hf O O Hf Hf O O O Hf O O O O O O O Hf Hf O Hf O O O O O O O O Hf O Hf O Hf Hf O O Hf O Hf O Hf O Hf Hf O Dy O O O O O Po Dy O O O O O Po O O Po Dy O O Dy Po", "tags": "0001010000011000011101010110001101000011101101101010110000110100111010112122212111221112112122221221222122112211222122111122111212112112212211111111111111111111111111", "positions_angstrom": [[4.517, 4.554, 6.014], [3.075, 4.313, 6.707], [4.161, 9.939, 6.031], [0.558, 5.351, 13.267], [8.043, 7.101, 6.096], [4.075, 0.597, 10.114], [4.951, 3.144, 5.357], [3.866, 0.668, 8.512], [1.1, 3.578, 8.374], [8.564, 9.489, 8.462], [5.426, 1.963, 6.374], [10.025, 7.658, 10.049], [5.718, 8.308, 13.359], [9.339, 2.092, 8.102], [1.422, 2.11, 6.266], [8.844, 5.83, 5.5], [1.598, 0.598, 6.847], [6.904, 7.808, 16.592], [6.293, 2.087, 13.904], [9.751, 10.012, 10.9], [9.036, 8.365, 6.158], [3.686, 4.366, 12.909], [6.899, 2.22, 6.94], [0.329, 9.842, 14.647], [2.257, 0.732, 8.326], [3.258, 5.862, 12.666], [8.99, 8.856, 9.91], [7.51, 6.721, 7.594], [4.508, 1.939, 7.728], [8.569, 0.456, 6.205], [2.33, 2.226, 14.516], [5.683, 6.745, 16.534], [5.689, 4.797, 7.12], [10.146, 4.201, 12.691], [2.621, 10.382, 5.811], [6.006, 6.187, 7.893], [9.541, 4.578, 6.215], [8.461, 1.982, 6.721], [7.217, 3.641, 16.418], [5.832, 6.115, 9.486], [4.043, 6.693, 11.572], [9.264, 9.726, 6.995], [7.022, 4.605, 15.106], [1.804, 3.386, 15.433], [1.624, 3.633, 6.821], [3.076, 4.094, 16.288], [3.799, 9.672, 10.9], [5.227, 0.574, 5.559], [7.667, 8.663, 10.855], [0.638, 4.596, 5.956], [1.428, 2.482, 11.614], [5.017, 7.252, 7.172], [2.392, 8.989, 10.667], [5.393, 1.124, 16.625], [9.304, 4.631, 7.849], [4.519, 5.859, 5.023], [5.155, 7.275, 5.546], [0.322, 10.137, 7.04], [1.644, 5.96, 12.187], [5.278, 1.831, 15.196], [6.736, 7.377, 5.162], [1.407, 4.79, 14.549], [4.384, 8.617, 5.124], [4.37, 9.854, 7.67], [5.109, 8.824, 10.474], [9.394, 1.809, 12.318], [10.41, 2.915, 11.686], [8.979, 3.137, 5.699], [5.559, 1.69, 12.577], [10.008, 3.449, 8.734], [3.797, 10.171, 12.489], [10.344, 6.772, 13.655], [3.742, 3.022, 22.267], [1.982, 6.586, 19.663], [8.985, 1.611, 21.782], [3.744, 1.65, 23.741], [1.995, 4.14, 21.965], [3.873, 0.171, 19.652], [0.243, 3.026, 22.262], [0.236, 5.46, 19.909], [5.483, 1.36, 19.768], [7.166, 5.528, 19.904], [5.49, 1.612, 21.781], [3.74, 6.91, 23.712], [9.044, 7.96, 18.099], [0.295, 8.005, 20.029], [7.111, 2.79, 20.046], [1.997, 9.397, 21.953], [5.519, 6.799, 19.688], [0.165, 2.714, 20.095], [7.242, 4.471, 23.785], [1.972, 7.814, 17.986], [3.739, 4.468, 23.787], [0.246, 8.28, 22.233], [5.49, 5.618, 23.351], [8.991, 4.137, 21.97], [9.166, 10.532, 17.887], [3.748, 9.706, 23.771], [8.995, 0.356, 23.359], [0.26, 9.212, 18.249], [5.49, 4.138, 21.975], [0.244, 4.47, 23.78], [7.245, 8.277, 22.237], [3.574, 3.892, 18.323], [0.242, 6.91, 23.705], [5.488, 6.865, 21.759], [3.871, 2.759, 20.125], [9.004, 6.616, 19.66], [5.5, 9.395, 21.956], [1.995, 6.87, 21.755], [0.197, 0.154, 19.882], [3.88, 5.476, 19.634], [7.24, 1.652, 23.742], [0.247, 9.708, 23.771], [0.244, 1.651, 23.732], [9.014, 1.275, 19.658], [3.746, 8.278, 22.235], [7.24, 6.91, 23.714], [7.328, 4.1, 18.421], [3.611, 7.976, 20.083], [4.205, 7.451, 16.595], [6.845, 0.456, 16.937], [8.986, 6.866, 21.756], [7.249, 9.707, 23.776], [1.922, 10.367, 18.118], [1.942, 5.18, 18.15], [0.229, 8.903, 16.021], [1.994, 5.618, 23.344], [5.751, 5.664, 17.826], [7.24, 3.024, 22.268], [8.956, 5.154, 18.182], [7.396, 9.218, 18.134], [8.992, 5.618, 23.346], [4.308, 10.444, 16.79], [7.177, 0.224, 19.648], [5.497, 0.356, 23.36], [1.998, 1.614, 21.78], [0.21, 3.973, 18.384], [8.995, 9.395, 21.954], [1.998, 0.356, 23.357], [1.591, 9.332, 13.775], [1.988, 1.197, 19.682], [3.605, 9.14, 18.176], [7.388, 8.033, 20.077], [8.894, 1.674, 16.119], [9.55, 9.406, 13.59], [8.939, 2.663, 18.19], [8.434, 5.333, 14.881], [5.163, 2.295, 17.867], [5.852, 5.733, 15.283], [8.361, 0.114, 12.354], [0.748, 8.274, 11.717], [9.763, 3.466, 10.301], [6.669, 3.674, 13.864], [5.517, 8.559, 18.601], [0.461, 3.249, 16.398], [2.013, 2.666, 18.379], [6.018, 7.222, 11.218], [10.504, 0.812, 15.121], [0.126, 6.22, 16.472], [9.257, 7.132, 15.433], [3.322, 2.252, 12.603], [7.647, 1.239, 14.287], [3.194, 6.895, 14.034], [2.25, 6.293, 16.126], [4.0, 8.913, 14.092]]}, "notes_on_the_results": {"known_limit": "Where our DFT code holds a lanthanide's 4f shell in the core, it uses pslibrary's PAW files with an added f projector. That projector was set by agreement with VASP, so a repeat in VASP isn't wholly independent. "}, "run_times": ["melt and quench of 2 cells with the learned potential PET-MAD, 64 runs (166 atoms): 2,064 to 7,037 s each on 4 vCPUs (AMD EPYC, Intel Xeon).", "r²SCAN relaxation in our DFT code, 128 runs (166 atoms): 518 to 2,985 s each on 16 vCPUs (AMD EPYC, Intel Xeon).", "HSE06 single point in our DFT code, 4 runs (166 atoms): 875 to 1,582 s each on 16 vCPUs (AMD EPYC, Intel Xeon)."]}